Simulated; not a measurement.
{"reaction": "[Cu(H₂O)₆]²⁺ + C₄H₅NO₄²⁻ ⇌ [Cu(C₄H₅NO₄)(H₂O)₃] + 3 H₂O", "what": "Binding of C₄H₅NO₄²⁻, to give Cu(II) with 1 × iminodiacetate, at a net charge of 0", "ligand": {"name": "iminodiacetate", "as_a_neutral_molecule": "C₄H₇NO₄", "SMILES_without_its_movable_protons,_and_with_its_donors_numbered": "[NH:1](CC([O-:4])=[O:5])CC([O-:2])=[O:3]"}, "about": "An equilibrium in water at 25 °C and infinite dilution, of the sort that decides what wet etches, cleans and polishes dissolve and keep in solution. A complex here has one central atom, and is given in its lowest form found, with whatever number of bound waters that has. Ions and ligands are crossed to fill series, so many of these species would really precipitate, polymerise or react further, or form too slowly to be seen, and none of that is considered.", "series": ["Binding of C₄H₅NO₄²⁻, to give M(II) with 1 × iminodiacetate, at a net charge of 0", "Binding of L, with a charge of −2, to give Cu(II) with 1 × L, at a net charge of 0", "Binding of C₄H₅NO₄²⁻, to give Cu(II) with n × iminodiacetate, at a net charge of +2 − 2n"], "method": {"solvent": "There are two models of the water, both inside a continuum. The fuller one gives each solute 12 explicit outer waters, beyond any that are bound to its centre. The other has no outer waters. The continuum has no hydrogen bonds, and hydrates small or highly charged ions too weakly, so without outer waters a reaction that neutralises charge is often too favourable by many powers of ten.", "structures": "The learned potential OrbMol-v2, with a cheap continuum and corrections from DFT, searched the number of bound waters, the donors, the protons' places, the shape and the conformation. The lowest forms were then relaxed in B3LYP-D4 by PySCF, in C-PCM water with SMD's radii, with def2-SVP on H to F, def2-TZVP on heavier atoms (less the main groups' f functions), and diffuse functions on N, chalcogens and halogens. They were ranked by their free energy in ωB97M-V, the main method, less 8 kJ/mol for each bound water, which is our estimate of its gain from outer waters. The lowest was given outer waters, as were any close second and any likely form with one or two more bound waters, which may last only among outer ones. The lowest of those was then taken, by that method and the potential's vibrations, or by DFT's own where those were in doubt. It's used in every method. The model with no outer waters uses the form from which that cluster was begun, which needn't be its own lowest. Except under its clusters, a species is described below as it is with no outer waters.", "outer_waters": "The learned potential searched about 250 arrangements of the outer waters on that form, and B3LYP-D4 relaxed the whole of the likeliest cluster in which the solute keeps its protons and ligands. Its vibrations are from one-sided differences of DFT's forces, less the potential's estimate of their anharmonic error. A solute X has the chemical potential of X(H₂O)₁₂, less that of (H₂O)₁₂ at a twelfth of the liquid's concentration. One minimum so stands for the liquid's many arrangements. Bound waters may come off as it relaxes, which leaves more than 12 outer ones, and those further ones are subtracted at water's own chemical potential. The solute's conformation isn't searched again among the waters, so it may keep an inner hydrogen bond that they would really open. A free ligand, or an ion with only water's ligands, usually has the mean of two or three independent searches. Any CCSD(T) value with outer waters is ωB97M-V's, plus what CCSD(T) changes in the reaction without them, in which each proton is for this counted as H₃O⁺ less H₂O. There is none if a species has another form among the waters.", "free_energies": "All methods share the terms for nuclear motion: a rigid rotor with B3LYP-D4's unscaled harmonic vibrations, from differences of its forces, with Grimme's free-rotor entropy for modes under about 100 cm⁻¹. Small imaginary wavenumbers, which waters' nearly free turns often give, count as real. The terms include the spin's multiplicity and the symmetry number, which for a complex and its clusters is that of its donors on the nearest ideal polyhedron, halved if it's chiral and its ligand isn't. A linear complex has the whole molecule's, if that is larger. Other forms, conformers and orbital degeneracy aren't counted. Solutes are at 1 mol/L, and water is the pure liquid.", "energies": "Final energies are single points by PySCF, in the def2-TZVPD basis with density fitting, in SMD's continuum of water at 25 °C, with SMD18's radii for Br and I and at least 2 Å for each metal. Elements past Kr have def2's scalar-relativistic core potentials, and there is no other relativity, no spin–orbit coupling and no counterpoise correction. The second continuum is C-PCM, with 1.2 times the van der Waals radii (1.32 Å for H, and at least 2.4 Å for metals) and no surface tensions. The values in a vacuum are on the same structures. There most ions with two or more negative charges don't bind their last electrons, which only the basis holds in. Open shells are unrestricted. Several fillings of the centre's open shell were tried where its levels lie close.", "water": "With outer waters, a water molecule's chemical potential is the step from (H₂O)₁₂ to (H₂O)₁₃, by the means of about 16 searches of each. Without them, it's that of one molecule in the continuum, at 55.34 mol/L.", "properties": "Charges, spins and Wiberg's bond orders are of ωB97M-V's orbitals in SMD, in intrinsic atomic orbitals that are built on the free atoms' Hartree–Fock orbitals. The frontier levels are that calculation's too, where the lowest empty one is often a diffuse state, and the dipole is about the centre of mass.", "tests": "Of 464 species that were searched again with twice the starts, 13 came out over 14 kJ/mol lower with outer waters, which is 2.5 powers of ten in a constant, and 13 as much higher. The largest fall was 25 kJ/mol. Of 925 searches of outer waters on ions that had several, 1 ended over 25 kJ/mol above their middle one, or the lower of two. Such a stray is left out, but wouldn't be noticed in a complex with a ligand, which nearly always has only one. In 189 reactions with no outer waters, ωB97M-V/def2-QZVPPD was 2.9 kJ/mol from the main method on average (4.2% of their free energies' mean size). In 189 reactions with no outer waters, ωB97M-V by Psi4 was 0.9 kJ/mol from the main method on average (1.3% of their free energies' mean size).", "runs": "The runs below include those on rival forms, whose warnings needn't apply to the forms that are used."}, "doubts": ["Some of these results are doubtful; see the notes after them."], "results": [{"model": "with 12 outer waters", "equation": "[Cu(H₂O)₆]²⁺ + C₄H₅NO₄²⁻ ⇌ [Cu(C₄H₅NO₄)(H₂O)₃] + 3 H₂O", "known_error": "Against 553 binding constants that were measured, or follow from measured constants, ωB97M-V's values with 12 outer waters were 2.5 powers of ten off on average (50% of their mean size), with a mean error of +1.8. The other methods' average misses were: PBE0-D3(BJ) 3.3, r²SCAN-D4 2.9, CCSD(T) 2.5 (on 131). Between like-charged cases that differ only in the ion or the ligand, the 2741 changes were off by 67% of their measured mean size, and 92% of the 1754 of a power of ten or more had the right sign. Within one oxidation state, the 2708 changes were off by 67% of their measured mean size, and 92% of the 1736 of a power of ten or more had the right sign. The check of ωB97M-V, whose marks were 2 powers of ten, 50% and 85%, was missed. For the 80 with a ligand that we class, like this one, as binding by three or more donors, the mean error was +6.2, with a standard deviation of 4.0. For the 77 with this case's charges, the mean error was +2.1, with a standard deviation of 2.1. For the 59 with this ion, the mean error was +2.8, with a standard deviation of 2.0. For the 6 with this ligand, the mean error was +4.7, with a standard deviation of 1.7.", "scatter": "Independent searches of one solute's outer waters scatter by about 6 kJ/mol, which here is a standard deviation of about 1.3 in the value.", "log₁₀ K of binding": {"ωB97M-V": 16.5, "PBE0-D3(BJ)": 18.0, "r²SCAN-D4": 17.6}, "agreement": "The 3 methods agree in sign, and span 1.5, or 9% of ωB97M-V's value. They share the structures and the model of the water, whose errors aren't in that spread."}, {"model": "with no outer waters", "equation": "[Cu(H₂O)₆]²⁺ + C₄H₅NO₄²⁻ ⇌ [Cu(C₄H₅NO₄)(H₂O)₃] + 3 H₂O", "known_error": "Against 553 binding constants that were measured, or follow from measured constants, ωB97M-V's values with no outer waters were 9.3 powers of ten off on average (185% of their mean size), with a mean error of +9.3. The other methods' average misses were: PBE0-D3(BJ) 10.0, r²SCAN-D4 10.1, LC-ωPBE-D3(BJ) 10.4, CCSD(T) 9.1 (on 188). Between like-charged cases that differ only in the ion or the ligand, the 2741 changes were off by 121% of their measured mean size, and 93% of the 1754 of a power of ten or more had the right sign. Within one oxidation state, the 2708 changes were off by 120% of their measured mean size, and 93% of the 1736 of a power of ten or more had the right sign. The check of ωB97M-V, whose marks were 2 powers of ten, 50% and 85%, was missed. For the 80 with a ligand that we class, like this one, as binding by three or more donors, the mean error was +16.8, with a standard deviation of 9.9. For the 77 with this case's charges, the mean error was +10.2, with a standard deviation of 3.4. For the 59 with this ion, the mean error was +9.6, with a standard deviation of 5.4. For the 6 with this ligand, the mean error was +14.2, with a standard deviation of 4.5.", "log₁₀ K of binding": {"ωB97M-V": 26.7, "PBE0-D3(BJ)": 28.0, "r²SCAN-D4": 28.9, "LC-ωPBE-D3(BJ)": 30.1}, "agreement": "The 4 methods agree in sign, and span 3.4, or 13% of ωB97M-V's value. They share the structures and the model of the water, whose errors aren't in that spread.", "in_another_continuum": {"ωB97M-V in C-PCM": 35.8}}], "free_energy's_parts_kJ_per_mol": {"ωB97M-V energy in a vacuum": -1572.6, "ωB97M-V SMD solvation": 1460.8, "B3LYP-D4 nuclear motion, with spin and symmetry": -40.5, "total with no outer waters": -152.4, "ωB97M-V change to the model with outer waters": 58.2, "total with 12 outer waters": -94.2}, "species": [{"species": "[Cu(H₂O)₆]²⁺", "spin": "doublet", "spins_tried": ["doublet"], "ωB97M-V_⟨S²⟩": 0.751, "coordination_number": 6, "shape": "octahedral", "bonds_to_the_centre": [{"donor": "H₂O", "B3LYP-D4_lengths_Å": [2.022, 2.025, 2.027, 2.028, 2.302, 2.309], "ωB97M-V_bond_orders": [0.18, 0.18, 0.18, 0.18, 0.07, 0.07]}], "ωB97M-V_charges_e": {"Cu": 1.49, "H₂O, on average": 0.09}, "ωB97M-V_spin_on_the_centre": 0.81, "most_positive_proton": {"on": "O", "ωB97M-V_charge_e": 0.442, "B3LYP-D4_bond_length_Å": 0.973}, "ωB97M-V_levels_eV": {"highest filled": -11.1, "lowest empty": -1.126}, "ωB97M-V_dipole_D": 3.8, "ωB97M-V_SMD_solvation_energy_kJ_per_mol": -919.8, "B3LYP-D4_zero_point_energy_kJ_per_mol": 385.2, "B3LYP-D4_symmetric_stretch_of_the_bonds_to_the_centre_cm⁻¹": 373, "symmetry_number": 24, "searched": {"relaxations by the learned potential": 264, "constitutions ranked by DFT": 8, "forms that DFT began to relax": 6}, "other_forms": [{"form": "[Cu(H₂O)₅]²⁺", "spin": "doublet", "shape": "square pyramidal", "donors": {"H₂O": 5}, "free_energy_above_it_with_no_outer_waters_kJ_per_mol": {"ωB97M-V": 5.5, "PBE0-D3(BJ)": 2.9, "r²SCAN-D4": 5.8, "LC-ωPBE-D3(BJ)": -0.2}}, {"form": "[Cu(H₂O)₄]²⁺", "spin": "doublet", "shape": "square planar", "donors": {"H₂O": 4}, "free_energy_above_it_with_no_outer_waters_kJ_per_mol": {"ωB97M-V": 33.1, "PBE0-D3(BJ)": 29.0, "r²SCAN-D4": 35.6, "LC-ωPBE-D3(BJ)": 23.6}}], "its_clusters_with_outer_waters": [{"hydrogen_bonds_given_to_the_outer_waters": 12, "hydrogen_bonds_taken_from_them": 5, "ωB97M-V_charge_on_them_e": 0.58, "B3LYP-D4_bonds_to_the_centre_Å": {"H₂O": [2.018, 2.023, 2.03, 2.035, 2.403, 2.435]}, "ωB97M-V_chemical_potential_less_that_with_no_outer_waters_kJ_per_mol": -25.5}, {"hydrogen_bonds_given_to_the_outer_waters": 12, "hydrogen_bonds_taken_from_them": 4, "ωB97M-V_charge_on_them_e": 0.6, "B3LYP-D4_bonds_to_the_centre_Å": {"H₂O": [1.963, 1.994, 2.066, 2.082, 2.33, 2.508]}, "ωB97M-V_chemical_potential_less_that_with_no_outer_waters_kJ_per_mol": -27.8}, {"hydrogen_bonds_given_to_the_outer_waters": 12, "hydrogen_bonds_taken_from_them": 4, "ωB97M-V_charge_on_them_e": 0.62, "B3LYP-D4_bonds_to_the_centre_Å": {"H₂O": [2.004, 2.019, 2.022, 2.033, 2.425, 2.428]}, "ωB97M-V_chemical_potential_less_that_with_no_outer_waters_kJ_per_mol": -25.9}]}, {"species": "C₄H₅NO₄²⁻", "spin": "singlet", "most_positive_proton": {"on": "N", "ωB97M-V_charge_e": 0.285, "B3LYP-D4_bond_length_Å": 1.02}, "ωB97M-V_most_negative_donor's_charge_e": -0.79, "ωB97M-V_levels_eV": {"highest filled": -8.408, "lowest empty": 1.135}, "ωB97M-V_dipole_D": 6.01, "ωB97M-V_SMD_solvation_energy_kJ_per_mol": -835.2, "B3LYP-D4_zero_point_energy_kJ_per_mol": 255.0, "symmetry_number": 1, "searched": {"relaxations by the learned potential": 220, "constitutions ranked by DFT": 1, "forms that DFT began to relax": 4}, "its_clusters_with_outer_waters": [{"hydrogen_bonds_given_to_the_outer_waters": 0, "hydrogen_bonds_taken_from_them": 10, "ωB97M-V_charge_on_them_e": -0.75, "ωB97M-V_chemical_potential_less_that_with_no_outer_waters_kJ_per_mol": -25.4}, {"hydrogen_bonds_given_to_the_outer_waters": 0, "hydrogen_bonds_taken_from_them": 9, "ωB97M-V_charge_on_them_e": -0.73, "ωB97M-V_chemical_potential_less_that_with_no_outer_waters_kJ_per_mol": -24.5}, {"hydrogen_bonds_given_to_the_outer_waters": 0, "hydrogen_bonds_taken_from_them": 10, "ωB97M-V_charge_on_them_e": -0.74, "ωB97M-V_chemical_potential_less_that_with_no_outer_waters_kJ_per_mol": -27.9}]}, {"species": "[Cu(C₄H₅NO₄)(H₂O)₃]", "spin": "doublet", "spins_tried": ["doublet"], "ωB97M-V_⟨S²⟩": 0.752, "coordination_number": 6, "shape": "octahedral", "opposite_each_other": ["H₂O and H₂O", "H₂O and amine N of C₄H₅NO₄", "carboxyl O of C₄H₅NO₄ and carboxyl O of C₄H₅NO₄"], "bonds_to_the_centre": [{"donor": "carboxyl O of C₄H₅NO₄", "B3LYP-D4_lengths_Å": [1.982, 1.982], "ωB97M-V_bond_orders": [0.21, 0.21]}, {"donor": "amine N of C₄H₅NO₄", "B3LYP-D4_lengths_Å": [2.001], "ωB97M-V_bond_orders": [0.25]}, {"donor": "H₂O", "B3LYP-D4_lengths_Å": [2.044, 2.437, 2.511], "ωB97M-V_bond_orders": [0.15, 0.06, 0.05]}], "ωB97M-V_charges_e": {"Cu": 1.38, "C₄H₅NO₄": -1.54, "H₂O, on average": 0.05}, "ωB97M-V_spin_on_the_centre": 0.72, "most_positive_proton": {"on": "O", "ωB97M-V_charge_e": 0.438, "B3LYP-D4_bond_length_Å": 0.972}, "ωB97M-V_levels_eV": {"highest filled": -9.585, "lowest empty": -0.144}, "ωB97M-V_dipole_D": 8.25, "ωB97M-V_SMD_solvation_energy_kJ_per_mol": -201.9, "B3LYP-D4_zero_point_energy_kJ_per_mol": 452.4, "symmetry_number": 2, "searched": {"relaxations by the learned potential": 264, "constitutions ranked by DFT": 32, "forms that DFT began to relax": 9}, "other_forms": [{"form": "[Cu(C₄H₅NO₄)(H₂O)₂]", "spin": "doublet", "shape": "square pyramidal", "donors": {"amine N of C₄H₅NO₄": 1, "carboxyl O of C₄H₅NO₄": 2, "H₂O": 2}, "free_energy_above_it_with_no_outer_waters_kJ_per_mol": {"ωB97M-V": -4.6, "PBE0-D3(BJ)": -8.3, "r²SCAN-D4": -6.1, "LC-ωPBE-D3(BJ)": -9.4}}, {"form": "[Cu(C₄H₅NO₄)(H₂O)]", "spin": "doublet", "shape": "square planar", "donors": {"amine N of C₄H₅NO₄": 1, "carboxyl O of C₄H₅NO₄": 2, "H₂O": 1}, "free_energy_above_it_with_no_outer_waters_kJ_per_mol": {"ωB97M-V": 2.8, "PBE0-D3(BJ)": -4.1, "r²SCAN-D4": 0.8, "LC-ωPBE-D3(BJ)": -6.6}}], "B3LYP-D4_harmonic_wavenumbers_cm⁻¹": "14i 48 52 56 62 66 73 80 109 114 124 127 137 147 187 189 256 260 270 295 313 337 338 363 365 440 466 503 548 601 618 629 729 737 915 918 951 963 1036 1086 1146 1207 1306 1315 1342 1369 1388 1418 1440 1463 1576 1576 1584 1634 1643 3072 3074 3133 3133 3497 3743 3767 3772 3816 3845 3850", "B3LYP-D4_atoms_Å": "Cu 0.000 0.000 0.000; N -1.853 0.574 -0.489; C -1.839 0.941 -1.913; C -0.743 0.169 -2.660; O 0.185 -0.361 -1.940; O -0.774 0.117 -3.897; C -2.277 1.578 0.497; C -1.564 1.355 1.837; O -0.501 0.628 1.812; O -2.007 1.898 2.859; H -2.407 -0.277 -0.365; H -1.598 2.011 -2.006; H -2.814 0.771 -2.394; H -1.986 2.578 0.141; H -3.367 1.577 0.647; O 0.867 2.311 -0.462; O 1.910 -0.534 0.497; O -0.746 -2.278 0.443; H 1.589 2.236 -1.105; H 1.991 -0.866 1.407; H -0.545 -2.568 1.346; H 2.277 -1.235 -0.067; H 1.293 2.653 0.338; H -0.289 -2.919 -0.124", "forms_compared_with_outer_waters": {"about": "Each is from its own search, and as DFT left it. Their free energies are by ωB97M-V and the learned potential's vibrations, and are unsure by about 10 kJ/mol. ", "forms": [{"form": "[Cu(C₄H₅NO₄)(H₂O)₃]", "spin": "doublet", "shape": "octahedral", "donors": {"amine N of C₄H₅NO₄": 1, "carboxyl O of C₄H₅NO₄": 2, "H₂O": 3}, "free_energy_kJ_per_mol": 0}, {"form": "[Cu(C₄H₅NO₄)(H₂O)₂]", "spin": "doublet", "shape": "square pyramidal", "donors": {"amine N of C₄H₅NO₄": 1, "carboxyl O of C₄H₅NO₄": 2, "H₂O": 2}, "free_energy_kJ_per_mol": 8}]}, "its_clusters_with_outer_waters": [{"hydrogen_bonds_given_to_the_outer_waters": 7, "hydrogen_bonds_taken_from_them": 8, "ωB97M-V_charge_on_them_e": -0.09, "B3LYP-D4_bonds_to_the_centre_Å": {"carboxyl O of C₄H₅NO₄": [2.003, 2.012], "amine N of C₄H₅NO₄": [2.004], "H₂O": [2.041, 2.398, 2.493]}, "ωB97M-V_chemical_potential_less_that_with_no_outer_waters_kJ_per_mol": -21.3}], "the_first_cluster's_B3LYP-D4_atoms_Å": "Cu 0.000 0.000 0.000; N -1.788 0.652 -0.629; C -1.696 0.967 -2.060; C -0.631 0.090 -2.716; O 0.263 -0.401 -1.945; O -0.645 -0.103 -3.949; C -2.221 1.711 0.288; C -1.661 1.455 1.686; O -0.702 0.612 1.783; O -2.123 2.089 2.656; H -2.406 -0.165 -0.500; H -1.374 2.012 -2.189; H -2.659 0.843 -2.575; H -1.817 2.679 -0.046; H -3.317 1.801 0.335; O 0.986 2.165 -0.299; O 1.806 -0.713 0.629; O -0.746 -2.358 0.314; H 1.878 2.006 -0.682; H 1.666 -1.492 1.226; H -0.253 -2.600 1.124; H 2.322 -1.020 -0.157; H 1.159 2.554 0.589; H -0.319 -2.858 -0.424; O 0.838 -0.162 3.928; H 0.221 0.158 3.229; H 1.709 0.176 3.632; O 0.614 -2.574 -4.233; H 0.189 -1.684 -4.225; H 0.155 -3.069 -4.928; O 1.678 3.178 2.222; H 1.036 3.097 2.963; H 2.296 2.428 2.369; O -3.367 -1.731 0.075; H -2.460 -2.106 0.196; H -3.764 -2.254 -0.637; O 3.106 0.820 2.525; H 4.052 0.633 2.611; H 2.788 0.293 1.757; O 1.024 -2.504 2.495; H 1.558 -3.206 2.895; H 0.960 -1.779 3.167; O 3.479 1.592 -1.437; H 3.396 0.628 -1.616; H 4.168 1.660 -0.759; O -2.555 1.043 -5.588; H -1.891 0.621 -4.995; H -2.873 0.322 -6.151; O -4.079 4.015 2.308; H -3.381 3.330 2.435; H -4.088 4.512 3.140; O -0.078 2.720 4.402; H 0.300 1.852 4.629; H -0.870 2.487 3.862; O 0.434 -3.758 -1.740; H 0.485 -3.318 -2.624; H 1.356 -3.935 -1.500; O 2.855 -1.090 -1.838; H 1.935 -0.992 -2.178; H 3.258 -1.831 -2.312"}], "notes_on_the_results": {"doubts": ["C₄H₅NO₄²⁻: In a cluster with outer waters: It has an imaginary wavenumber of 103i cm⁻¹, which was counted as real, so it may not be a minimum."]}, "run_times": ["a search by a learned potential (OrbMol-v2, with a cheap continuum), with single points by B3LYP-D4 in C-PCM water in PySCF, 2 runs (3 to 19 atoms): 18 to 197 s each on 8 vCPUs (AMD EPYC).", "relaxation of the likeliest forms by B3LYP-D4 in C-PCM water, in PySCF, 2 runs (14 to 19 atoms): 121 to 597 s each on 8 vCPUs (AMD EPYC).", "a search by a learned potential (OrbMol-v2, with a cheap continuum), with single points and forces by B3LYP-D4 in C-PCM water in PySCF (19 atoms): 230 s on 8 vCPUs (AMD EPYC).", "relaxation of the likeliest forms by B3LYP-D4 in C-PCM water, in PySCF (3 atoms): 17 s on 4 vCPUs (AMD EPYC).", "vibrations by B3LYP-D4 in C-PCM water, in PySCF, 2 runs (3 to 14 atoms): 5 to 502 s each on 4 vCPUs (AMD EPYC, Intel Xeon).", "def2-TZVPD single points in PySCF, in four functionals in SMD water, and in ωB97M-V also in C-PCM and a vacuum, 11 runs (3 to 24 atoms): 11 to 1,723 s each on 4 vCPUs (AMD EPYC, Intel Xeon).", "vibrations by B3LYP-D4 in C-PCM water, in PySCF, 6 runs (13 to 24 atoms): 98 to 1,144 s each on 16 vCPUs (AMD EPYC, Intel Xeon).", "a search of outer waters by a learned potential (OrbMol-v2, with a cheap continuum), 8 runs (50 to 60 atoms): 646 to 1,414 s each on 32 vCPUs (AMD EPYC, Intel Xeon).", "relaxation with outer waters by B3LYP-D4 in C-PCM water, in PySCF, 6 runs (50 to 55 atoms): 590 to 1,263 s each on 16 vCPUs (AMD EPYC, Intel Xeon).", "vibrations with outer waters by B3LYP-D4 in C-PCM water, in PySCF, 20 runs (50 to 60 atoms): 1,237 to 2,319 s each on 32 vCPUs (AMD EPYC, Intel Xeon).", "def2-TZVPD single points in PySCF, in three functionals in SMD water, 6 runs (50 to 55 atoms): 901 to 1,498 s each on 16 vCPUs (AMD EPYC).", "a search by a learned potential (OrbMol-v2, with a cheap continuum), with single points by B3LYP-D4 in C-PCM water in PySCF (14 atoms): 112 s on 16 vCPUs (AMD EPYC).", "a search by a learned potential (OrbMol-v2, with a cheap continuum), with single points and forces by B3LYP-D4 in C-PCM water in PySCF (30 atoms): 882 s on 16 vCPUs (AMD EPYC).", "relaxation of the likeliest forms by B3LYP-D4 in C-PCM water, in PySCF (27 atoms): 783 s on 16 vCPUs (Intel Xeon).", "def2-TZVPD single points in PySCF, in four functionals in SMD water, and in ωB97M-V also in C-PCM and a vacuum (27 atoms): 1,215 s on 8 vCPUs (Intel Xeon).", "relaxation with outer waters by B3LYP-D4 in C-PCM water, in PySCF, 2 runs (57 to 60 atoms): 1,127 to 1,129 s each on 32 vCPUs (AMD EPYC, Intel Xeon).", "def2-TZVPD single points in PySCF, in three functionals in SMD water, 2 runs (57 to 60 atoms): 1,416 to 1,627 s each on 32 vCPUs (AMD EPYC)."]}